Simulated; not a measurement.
{"formula": "Ti2FeB2", "space_group": "P4/mbm", "property": "Bader charges", "method": {"name": "r²SCAN, with Bader's analysis of the density", "program": "our DFT code", "known_error": "In our tests on over 100 crystals, our DFT code's and VASP's mean charges of an element differed by 0.01 e in the median, and by about 0.3 e at most, in perchlorates, where our DFT code's match a calculation with all the electrons."}, "notes": ["A Bader charge is not an oxidation state: in a salt it's usually smaller, and in an alloy it also counts how the atoms share the space.", "Our own script averages the atoms' charges, and gives any maximum of the density on a bond between two like atoms of a non-metal or metalloid to those atoms.", "Electrons between the atoms, as in an electride, count as an atom's unless the density has a maximum there.", "The remaining notes are on the crystal's structure and ground state.", "r²SCAN puts the magnetic metals Cr, Fe and Co too low in energy beside many of their compounds, so one that has been made can seem unstable, most of all where that element is among its competing phases.", "r²SCAN can give a metal moments that are too large, or that the real one lacks, and can choose the wrong order."], "structure": {"cell": {"a": 5.678, "c": 3.18}, "sites": [["Ti", "4g", 0.18, 0.68, 0], ["Fe", "2b", 0, 0, 0.5], ["B", "4h", 0.3886, 0.8886, 0.5]], "relaxed_in": "r²SCAN", "starting_structure": "a calculated one from the Alexandria database"}, "values": {"mean_charges_e": {"Ti": 1.49, "Fe": -0.38, "B": -1.3}, "mean_basin_volumes_Å3": {"Ti": 8.6, "Fe": 12.8, "B": 10.6}}, "ground_state": {"method": "r²SCAN", "program": "our DFT code", "energy_above_hull_meV_per_atom": 16, "magnetic_order": "antiferromagnetic"}, "run_times": {"this_property": ["Our DFT code, r²SCAN single point with Bader charges (20 atoms, 396 k-points, spin-polarised): 41 s on 16 vCPUs (AMD EPYC)."]}}